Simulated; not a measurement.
{"property": "core-level binding energies and their shifts (XPS)", "surface": "bare Cu(111)", "species": "CF2 (difluorocarbene), adsorbed whole. Its C is bonded to 2 Cu of the surface.", "structure_from": "r²SCAN+rVV10 in our DFT code relaxed it, after a search with a learned potential. It's the lowest structure found in which the adsorbate stays whole, and its reactions, which may lead lower, weren't searched for. In that functional it lies at -1.67 eV from the clean slab and the free adsorbate.", "series": ["Core levels after adsorption of CFx on bare Cu(111), changing the number of F", "Core levels after adsorption of CF2 on the close-packed faces of bare metals, changing the metal", "Core levels after adsorption of CF2 on bare Cu, changing the face", "Core levels after adsorption of CF2 on the metals, nitrides and oxides that meet in selective deposition, changing the surface"], "slab": "The slab was cut from the bulk crystal, with 4 atomic layers. The lowest 2 are held at the bulk's places. Here its cell has 64 Cu, C and 2 F in all, on 0.88 nm², which makes 1.14 of the added species per nm².", "definition": "A binding energy is the energy that takes one electron out of that atom's core shell, with the other electrons relaxed and the nuclei held, as in the main line of an X-ray photoelectron spectrum (XPS). It counts from the Fermi level. For a shift from a gas, the clean face's work function is added. A shift is this line less the other, so that a positive one is a higher binding energy. Its initial-state part is the change in the depth of the shell's Kohn–Sham level without a hole, and its final-state part is the rest, which is negative where the hole is better screened. Satellites, multiplets and vibrations are left out.", "method": "Plane-wave PAW DFT in VASP 6.6.1, in r²SCAN, RPBE and PBEsol, all on that one structure, with a cutoff of 450 eV, real-space projectors, Gaussian smearing of 0.15 eV, a shifted 4×4 mesh, and the Coulomb kernel cut off across the vacuum. The PAW files are Cu, C and F. Each energy is the difference of two self-consistent total energies, with and without the hole (ΔSCF). The hole is spherical and has no spin, and the rest of the core is frozen. The runs have no spin. The electron goes to the Fermi level. Our own classical correction, for a charge and its mirror image with the calculated dipole, takes out the repulsion of the hole's periodic images. Charges are Bader's, from critic2, and count the hole's own. They're only a rough guide to a shift, since a hole makes its atom's basin swell, and the border between two atoms of one element moves easily. So a species' gain of Bader electrons overstates what the hole draws from the slab, most of all where its atom is bonded to the surface. A bond here is a distance within about 0.4 Å of the sum of two covalent radii.", "scale": "The calculation gives only differences, so each functional is made to match one measured line of each element, which no shift depends on: C 1s at 290.84 eV in CH4 gas (as given by Wang and Chong, 2025); F 1s at 694.31 eV in HF gas (as given by Beach, 1985); Cu 2p3/2 at 932.7 eV from the Fermi level in copper (as given by the X-Ray Data Booklet).", "known_errors": "Our lab check was on faces of metals, clean and with atoms or small molecules. r²SCAN missed 19 measured shifts of the substrate's own top atoms by 0.07 eV on average, or 20% of their mean size (RPBE by 0.06 eV and PBEsol by 0.06 eV), and by 0.1 at most, and had the right sign in 15 of the 15 of 0.2 eV or more. It missed 34 binding energies by 0.20 eV on average, or 0.05% (RPBE by 0.26 eV and PBEsol by 0.27 eV), and by 0.7 at most. In a change of those from one species or surface to another it missed by 0.29 eV, or 23% of the changes' mean size. That met our own marks. It had no case like this one, with such a species on this sort of substrate, so these values' errors may be larger. On the molecules by which we chose the PAW files, r²SCAN's shifts differed on average from those of all-electron PySCF, whose whole core relaxes, by 0.05 eV for C (1%; 10 molecules; 0.03 eV in the final-state part alone), 0.03 eV for F (3%; 8 molecules; 0.01 eV in the final-state part alone) and 0.09 eV for Cu (16%; 3 molecules; 0.10 eV in the final-state part alone). In tests on Al, Cu or Ru, a line moved by 0.02 eV on average and 0.07 at most with the holes twice as far apart, at the same coverage (6 holes, in PBEsol); by 0.01 eV on average and 0.02 at most with a finer k-mesh (6 holes, in PBEsol); by 0.04 eV on average and 0.14 at most with a cutoff of 600 eV and exact projectors (6 holes, in r²SCAN). At the top of a tall species the holes' distance moved one by 0.11 eV. No thicker slab of a metal was tested. No shift of a surface species from a free molecule was checked against measurements, and such a one also has the error of the face's vacuum level. The lines are for this coverage, and include the field of the species in the other cells. In three PBEsol tests outside metals, a quarter of the coverage moved a line by 0.14 to 0.37 eV, or 14 to 27% of the species' change to the vacuum level. A line also depends on its structure: bonds 0.02 Å shorter moved one molecule's Hf 4f by 0.22 eV.", "substrate": {"about": "Its own lines are of a hole in a supercell of 64 atoms of the bulk crystal, at the slab's calculated lattice. The scales' crystals have lattices of their own, so even a pure metal's line can differ a little from the one that sets its scale.", "binding_energy_eV": {"Cu 2p3/2": {"r²SCAN": 932.8, "RPBE": 932.81, "PBEsol": 932.81}}, "clean_face's_work_function_eV": {"r²SCAN": 4.85, "RPBE": 4.61, "PBEsol": 4.92}, "work_function_with_the_species_in_r²SCAN_eV": 5.0}, "lines": [{"line": "C 1s", "atom": "C1", "which_is": "C in CF2, bonded to 2 F, and to 2 Cu of the surface", "atoms_like_it_with_itself": 1, "bond_lengths_ang": {"F": [1.34, 1.34], "surface Cu": [1.99, 1.99]}, "height_over_the_clean_face's_outermost_heavy_atom_ang": 1.6, "binding_energy_eV": {"r²SCAN": 286.33, "RPBE": 286.35, "PBEsol": 286.6}, "shifts": [{"from": "free CF2's C bonded to 2 F", "eV": {"r²SCAN": -7.02, "RPBE": -6.91, "PBEsol": -6.59}, "initial-state_part_in_r²SCAN_eV": -0.17, "final-state_part_in_r²SCAN_eV": -6.85}], "in_r²SCAN": {"bader_charge_without_and_with_the_hole_e": [0.97, 0.25], "species'_gain_of_bader_electrons_with_the_hole": 1.19, "correction_for_the_hole's_images_already_included_eV": 0.0}}, {"line": "F 1s", "atom": "F2", "which_is": "F in CF2, bonded to C", "atoms_like_it_with_itself": 2, "bond_lengths_ang": {"C": [1.34]}, "height_over_the_clean_face's_outermost_heavy_atom_ang": 2.5, "binding_energy_eV": {"r²SCAN": 685.86, "RPBE": 685.9, "PBEsol": 685.96}, "shifts": [{"from": "free CF2's F bonded to C", "eV": {"r²SCAN": -4.78, "RPBE": -4.84, "PBEsol": -4.65}, "initial-state_part_in_r²SCAN_eV": -0.78, "final-state_part_in_r²SCAN_eV": -4.0}], "in_r²SCAN": {"bader_charge_without_and_with_the_hole_e": [-0.67, 0.0], "species'_gain_of_bader_electrons_with_the_hole": 0.76, "correction_for_the_hole's_images_already_included_eV": -0.03}}, {"line": "Cu 2p3/2", "atom": "Cu3", "which_is": "surface Cu bonded to 9 Cu, and to C of the species", "atoms_like_it_with_itself": 2, "bond_lengths_ang": {"Cu": "2.50 to 2.58", "species C": [1.99]}, "height_over_the_clean_face's_outermost_heavy_atom_ang": 0.1, "binding_energy_eV": {"r²SCAN": 932.96, "RPBE": 932.97, "PBEsol": 932.98}, "shifts": [{"from": "the substrate's own line", "eV": {"r²SCAN": 0.16, "RPBE": 0.16, "PBEsol": 0.17}, "initial-state_part_in_r²SCAN_eV": 0.41, "final-state_part_in_r²SCAN_eV": -0.25}], "in_r²SCAN": {"bader_charge_without_and_with_the_hole_e": [0.1, 0.56], "correction_for_the_hole's_images_already_included_eV": 0.0}}], "agreement_of_the_functionals": {"shifts_whose_sign_they_agree_on": 3, "shifts_whose_sign_they_disagree_on": 0, "their_mean_span": "0.21 eV, or 5% of the shifts' mean size"}, "clean_face's_top_atoms'_binding_energies_in_r²SCAN_eV": ["Cu bonded to 9 Cu, 0.0 Å deep: 932.48", "Cu bonded to 12 Cu, 2.0 Å deep: 932.77"], "structure": {"about": "In Å, with z along the outward normal. The atoms with lines are numbered, and the rest of the species and the slab's nearest atoms follow.", "cell_ang": [[10.07, 0.0, 0.0], [-5.035, 8.721, 0.0], [0.0, 0.0, 19.0]], "atoms": ["C1 0.00 0.00 0.00", "F2 0.92 -0.53 0.83", "Cu3 -0.60 -1.10 -1.55", "F -0.92 0.53 0.82", "Cu 0.65 1.06 -1.55", "Cu -3.13 -1.11 -1.66", "Cu -1.87 -3.28 -1.64", "Cu 0.65 -3.29 -1.66", "Cu -0.61 -2.54 -3.66", "Cu -1.85 -0.39 -3.67", "Cu 1.96 -1.14 -1.69", "Cu 0.65 -0.38 -3.69", "Cu -1.93 1.11 -1.69", "Cu -0.60 1.79 -3.67"]}, "run_times": ["the ground state of a slab in VASP, in PBEsol and then RPBE and then r²SCAN (67 atoms): 2,325 s on 16 vCPUs (AMD EPYC).", "a core hole of a slab in VASP, in PBEsol and then RPBE and then r²SCAN, 3 runs (67 atoms): 1,560 to 2,231 s each on 16 vCPUs (AMD EPYC)."]}